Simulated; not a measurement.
{"formula": "ZnCrVO4", "space_group": "Imma", "property": "surface energy and band edges", "of": {"face": "(1 0 1)", "terminations": ["Cr, with Zn at 0.60 Å beneath it as cut", "Zn, with 3 O at 0.65 Å beneath it as cut"]}, "method": {"name": "r²SCAN+U (U = 1 eV on Cr and 1 eV on V) on a slab", "program": "dft"}, "notes": ["The cut breaks 9.9 Cr–O (2.00 Å) and 6.6 Zn–O (1.97 Å) bonds per nm², for the two new faces together.", "The slab's two sides differ, so its energy and stress are their means, and any pair of numbers is in the order of the terminations.", "In the slab's middle, the orbitals that have a U started from the crystal's own filling. Near its faces they went on from a thinner slab's, which had started from that too. The free atoms were slightly shaken. The outer ions' other fillings weren't searched, and one may lie lower.", "The slab is bare and stoichiometric. A learned potential (PET-OMat) chose its cut and starting positions, from which r²SCAN+U relaxed it, with its middle held.", "The remaining notes are on the crystal's structure and ground state.", "In our tests on oxides, the gap in r²SCAN with a U missed measured ones by 0.5 eV on average, and was about as often too wide as too narrow.", "r²SCAN+U can choose the wrong magnetic order, or give one to a crystal that really has none."], "caution": "Some of these results are doubtful; see the notes after them.", "structure": {"cell": {"a": 5.93, "b": 5.894, "c": 8.392}, "sites": [["Zn", "4e", 0, 0.25, 0.6239], ["Cr", "4c", 0.25, 0.25, 0.25], ["V", "4a", 0, 0, 0], ["O", "8h", 0, 0.0234, 0.2421], ["O", "8i", 0.2299, 0.25, 0.0118]], "relaxed_in": "r²SCAN+U (U = 1 eV on Cr and 1 eV on V)", "starting_structure": "a calculated one from the Alexandria database", "slab": {"atoms": 70, "thickness_A": 24.2, "surface_cell": {"a": 5.89, "b": 5.92, "gamma": 60.2}}}, "values": {"mean_surface_energy_J_per_m2": null, "ionisation_energy_eV": null, "electron_affinity_eV": null}, "ground_state": {"method": "r²SCAN+U", "program": "dft", "energy_above_hull_meV_per_atom": 5, "magnetic_order": "ferrimagnetic"}, "notes_on_the_results": {"notes": ["The slab, or the cell that it's set against, may not have kept the crystal's state of spins and orbitals, since the slab has under a quarter of that cell's gap. So its figures are unreliable, and none is given as a value."], "on_the_method": {"known_error": "None applies, since it gives no value."}}, "run_times": {"this_property": ["The learned potential PET-OMat, first guess at the structure, which DFT may not use (14 atoms): 8 s on 4 vCPUs (AMD EPYC).", "The learned potential PET-OMat, screening and relaxations of candidate slabs, 4 runs (at most 96 atoms): from 1.9 min (1 face) to 6.7 min (12 faces) on 16 vCPUs (AMD EPYC), summing to 14 min.", "r²SCAN+U single point, 20 runs (spin-polarised): from 16 s (28 atoms, 40 k-points) to 34 min (140 atoms, 9 k-points, cell with vacuum) on 16 vCPUs (AMD EPYC), summing to 2.1 h.", "r²SCAN+U single point, 3 runs (14 atoms, spin-polarised): from 21 s (80 k-points) to 25 s (96 k-points) on 4 vCPUs (AMD EPYC), summing to 70 s.", "r²SCAN+U single point (140 atoms, 49 k-points, spin-polarised, cell with vacuum): 41 min on 32 vCPUs (AMD EPYC).", "r²SCAN+U relaxation in a fixed cell, 12 runs (spin-polarised): from 69 s (14 atoms, 80 k-points, 6 steps) to 31 min (140 atoms, 9 k-points, cell with vacuum, 11 steps) on 16 vCPUs (AMD EPYC), summing to 84 min.", "r²SCAN+U relaxation in a fixed cell (70 atoms, 49 k-points, spin-polarised, cell with vacuum, 12 steps): 16 min on 32 vCPUs (AMD EPYC).", "r²SCAN+U single point, out of memory (70 atoms, 100 k-points, spin-polarised, cell with vacuum): 31 s on 32 vCPUs (AMD EPYC).", "r²SCAN+U single point with band energies (140 atoms, 16 k-points, bands at 20 k-points, spin-polarised, cell with vacuum): 10 min on 16 vCPUs (AMD EPYC).", "r²SCAN+U single point with band energies (14 atoms, 48 k-points, bands at 1 k-point, spin-polarised): 14 s on 4 vCPUs (AMD EPYC).", "HSE06 single point with band energies (14 atoms, 48 k-points, bands at 4 k-points, spin-polarised): 50 s on 16 vCPUs (AMD EPYC).", "Together these used 94 vCPU-hours.", "These runs were for 6 cuts of its faces together."]}}